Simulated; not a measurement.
{"formula": "K4MgH6", "space_group": "P4/mnc", "property": "orbital make-up of the electronic states", "method": {"name": "r²SCAN, with Löwdin's projections of the states", "program": "our DFT code", "known_error": "In our tests on 61 crystals, our DFT code and VASP agreed within 0.05 eV on a centre and 1 point on a share nine times in ten, but another choice of orbitals often changes a share by 10 to 60% of itself, and typically moves a centre by 0.1 eV, or by 0.3 for an early metal's d and 0.7 for a metal's p."}, "notes": ["Our DFT code projects the states on free atoms' orbitals, made orthogonal by Löwdin's method, and our own script averages over energy, so counts and shares are approximate.", "A shell's centre is the mean energy of the middle 80% of its filled states, over all its element's atoms, and its marks are the means around their 10% and 90% points. Its count includes its share of the bonds, so a formally empty shell has one too.", "Energies are from the valence-band top, and states are counted down to −12 eV, or −17 for K 3p. A shell may have gaps between its marks, so its centre is a mean and needn't be a level. Weight in a distant band can pull a mark far out, and the centre too.", "The shares of the highest filled and the lowest empty state are means over any states that are degenerate with them. Those within 0.3 eV can differ, since a flatter band nearby can outweigh that state.", "The remaining notes are on the crystal's structure and ground state.", "The gap in r²SCAN is typically 20 to 30% too narrow, by our tests."], "caution": "Some of these results are doubtful; see the notes after them.", "structure": {"cell": {"a": 7.41, "c": 7.779}, "sites": [["K", "8g", 0.1721, 0.6721, 0.25], ["Mg", "2a", 0, 0, 0], ["H", "4e", 0, 0, 0.2491], ["H", "8h", 0.0843, 0.2697, 0]], "relaxed_in": "r²SCAN", "starting_structure": "a calculated one from the Alexandria database"}, "values": {"filled_shells": {"K 3p": {"electrons_per_atom": 6.0, "centre_eV": -13.24, "lower_mark_eV": -13.4, "upper_mark_eV": -13.1}, "H 1s": {"electrons_per_atom": 1.6, "centre_eV": -0.93, "lower_mark_eV": -2.4, "upper_mark_eV": -0.2}}, "shares_within_0.3_eV_of_the_valence_band_top_percent": {"H 1s": 94, "the rest": 6}, "shares_within_0.3_eV_of_the_conduction_band_bottom_percent": {"H 1s": 4, "the rest": 96}, "shares_of_the_highest_filled_state_percent": {"H 1s": 96, "the rest": 4}, "shares_of_the_lowest_empty_state_percent": {"H 1s": 2, "the rest": 98}}, "ground_state": {"method": "r²SCAN", "program": "our DFT code", "energy_above_hull_meV_per_atom": 58, "magnetic_order": "none"}, "notes_on_the_results": {"notes": ["The highest energy at which K 3p holds most of the states is −13.00 eV, and the next band begins 9.30 eV above that.", "The rest of the states lies in shells that aren't named, such as most elements' outer s, or in no orbital, as between the atoms. At the conduction-band bottom it is so large that the named shells are a poor description. Most metals' empty p shells aren't projected on, so their neighbours' counts and shares take in part of that weight."]}, "run_times": {"this_property": ["Our DFT code, r²SCAN single point with density of states (22 atoms, 4×4×4 k-mesh, 448-point k-mesh for the density of states): 18 s on 16 vCPUs (Intel Xeon)."]}}